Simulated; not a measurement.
{"material": "amorphous Si₉₀Zr₁₀ oxynitride with 42% N", "nominal_atomic_percent": {"N": 26.17, "O": 36.14, "Si": 33.93, "Zr": 3.77}, "how_its_cells_were_made": "The learned potential PET-MAD-S 1.6 cooled 6 melts of about 100 atoms (starting temperature 3700 to 4300 K) at 82 to 95 K/ps, with its pressure corrected to DFT's, to 45% of their starting temperature, and then to 300 K in a few ps. VASP, in r²SCAN+rVV10 without spin, then relaxed each glass's atoms and volume at 0 K. Springs kept the hot anions from pairing. So fast a quench leaves more disorder than a real glass has, and the composition may really crystallise or unmix.", "cell": "Number 1 of 6. One cell's values scatter about the glass's.", "atoms_in_the_cell": {"N": 26, "O": 35, "Si": 33, "Zr": 4}, "structure": {"method": "A learned potential's quench, last relaxed in r²SCAN+rVV10 by our DFT code.", "cubic_cell_side_angstrom": 10.702, "positions_angstrom": {"N": [[2.24, 5.77, 0.05], [0.72, 8.1, 0.94], [10.49, 8.73, 3.49], [1.57, 4.59, 6.0], [9.86, 10.02, 9.62], [8.48, 0.65, 1.26], [5.76, 0.51, 7.53], [2.25, 6.35, 3.42], [6.8, 4.24, 5.63], [10.49, 5.76, 4.14], [9.66, 2.27, 10.28], [6.79, 4.61, 8.4], [9.35, 5.0, 6.76], [1.86, 2.24, 1.13], [0.71, 4.57, 8.81], [4.15, 3.87, 1.18], [10.52, 4.3, 1.0], [5.32, 2.6, 9.54], [7.01, 3.93, 0.52], [8.73, 0.47, 7.06], [3.7, 0.46, 5.49], [1.71, 3.91, 3.0], [1.88, 10.31, 10.2], [1.01, 7.72, 9.07], [0.74, 10.64, 1.97], [8.69, 7.29, 5.02]], "O": [[4.2, 5.62, 5.78], [8.12, 8.77, 1.0], [3.49, 9.57, 7.91], [4.72, 5.22, 9.75], [3.44, 0.13, 1.47], [6.81, 7.04, 2.44], [0.32, 7.07, 6.43], [4.53, 6.53, 1.31], [0.42, 9.87, 7.27], [5.95, 9.9, 1.68], [4.78, 0.04, 10.03], [4.5, 3.2, 5.1], [10.63, 0.76, 5.09], [2.65, 6.22, 7.89], [8.79, 8.52, 7.51], [8.02, 10.06, 3.42], [5.33, 5.16, 3.48], [0.0, 2.54, 7.18], [2.5, 8.91, 2.96], [7.43, 0.69, 9.61], [9.24, 6.7, 2.09], [7.07, 6.7, 6.85], [3.95, 3.94, 7.62], [7.42, 2.89, 3.27], [6.77, 1.36, 5.29], [5.66, 1.66, 1.25], [3.68, 1.97, 3.12], [9.05, 4.84, 9.6], [4.65, 7.69, 3.71], [8.96, 2.66, 5.39], [6.93, 9.37, 5.96], [3.27, 1.18, 8.23], [7.47, 6.5, 10.59], [10.16, 2.28, 2.73], [2.8, 8.12, 5.51]], "Si": [[9.82, 1.57, 6.22], [1.0, 9.02, 2.36], [7.1, 0.22, 6.44], [0.6, 3.1, 1.94], [5.96, 1.07, 9.11], [1.92, 0.55, 1.0], [5.53, 3.1, 0.49], [3.16, 10.57, 9.2], [5.3, 6.6, 2.73], [5.17, 4.07, 8.67], [10.27, 3.85, 10.03], [9.88, 6.22, 5.7], [9.62, 9.87, 7.89], [4.01, 1.77, 4.65], [3.0, 3.07, 2.14], [7.51, 4.98, 9.96], [7.89, 7.21, 1.27], [5.26, 4.65, 5.0], [9.65, 7.29, 3.61], [3.04, 7.77, 3.97], [7.58, 5.12, 6.94], [0.19, 4.17, 7.19], [3.06, 5.05, 6.81], [1.57, 6.09, 9.19], [7.58, 10.03, 1.87], [9.0, 0.7, 10.29], [3.84, 5.39, 0.4], [4.1, 0.3, 7.06], [4.94, 0.23, 1.04], [7.82, 8.04, 6.28], [0.6, 8.98, 10.16], [7.46, 2.81, 4.87], [1.41, 5.13, 4.27]], "Zr": [[9.9, 0.17, 3.35], [8.47, 2.77, 1.55], [1.64, 8.32, 7.09], [0.95, 6.15, 1.63]]}}, "density": {"method": "The volume that VASP's r²SCAN+rVV10 gave after the learned potential's quench.", "known_error": "It was 4% from the measured density (root mean square) in 45 oxide glasses and dense films.", "g_per_cm3": 3.0}, "thermal_conductivity": {"method": "Calculated by the harmonic theory of Allen and Feldman, in r²SCAN+rVV10 without spin, by our plane-wave PAW DFT code. That relaxed the cell's atoms again at its volume, to 0.003 eV/Å, and found its force constants by perturbation theory, at 500 eV and Γ. They were interpolated to 4×4×4 wavevectors, with the long-ranged forces of the Born charges. A mode's diffusivity sums its couplings to the others by the heat flux, and we gave that sum's delta function a Gaussian's standard deviation of 1.6 meV, which is four spacings of the lower half of the modes. The modes have Bose–Einstein statistics, and the structure is frozen at every temperature. Anharmonicity, the long free paths of sound waves, any electrons' heat and a film's interfaces are left out.", "known_error": "It usually reads low, and it failed its check on films. For about 55 bulk oxide glasses at room temperature, it gave a median 0.8 of the measured value, and 0.65 to 1.1 for eight in ten. About a quarter of those were measured as diffusivities, which we multiplied by our own heat capacities. For 19 oxide and nitride films the median was 0.8 too, but that range was 0.5 to 1.6, and it predicted the changes between one laboratory's films no better than assuming none. In–Zn and In–Ga–Zn oxides read 0.45 to 0.75, and no oxide of Hf or Zr could be checked. Other temperatures are nearly unchecked, and the cold values can be much lower still, as Si₃N₄'s was at 100 K.", "at_300_k_w_per_m_k": 0.924, "along_x_y_and_z_at_300_k_w_per_m_k": [0.907, 0.906, 0.957], "by_temperature_w_per_m_k": {"100 K": 0.397, "150 K": 0.59, "200 K": 0.734, "250 K": 0.841, "300 K": 0.924, "400 K": 1.04, "500 K": 1.11, "600 K": 1.15}}, "dielectric_response": {"method": "Perturbation theory in r²SCAN+rVV10 by our DFT code, on a shifted 2×2×2 mesh, with the ions' part from the harmonic modes at Γ. One soft mode can dominate that part in a cell.", "known_error": "These weren't themselves checked against measurements. In 356 oxide cells both constants were a median 2% above those of a method in VASP, whose static constant erred by about 25% against measured oxides. That one was 1.6 to 1.8 times too high for five of nine films with much La or Zr, and only 0.4 to 0.6 of the four highest measured constants, those of Nb₂O₅, SrTa₂O₆, LaLuO₃ and a bismuth borate.", "electronic_dielectric_constant": 3.27, "static_dielectric_constant": 7.2, "mean_born_charges_e": {"N": -2.29, "O": -1.88, "Si": 3.26, "Zr": 4.45}}, "run_times": ["r²SCAN+rVV10 relaxation, perturbation theory with a field and Allen–Feldman sums in our DFT code (98 atoms): 384 s on 16 vCPUs (AMD EPYC)."]}